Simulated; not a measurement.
{"material": "amorphous SiO₂/largely crystalline HfO₂ with an oxide layer of 75% Zr and 25% Ti", "family": "dipole layers between amorphous silica and largely crystalline hafnia", "design": {"dopant": "Zr", "codopant": "Ti", "share": 25}, "added_cations_1e14_per_cm2": {"Ti": 1.81, "Zr": 5.44}, "method": "Learned potentials made this structure. NEP89 quenched the two films, and PET-MAD relaxed them, and then, with every mass set to 25 u, melted the middle of the stack at 5000 K, held it at 3200 K for 4.5 ps, cooled it to 1400 K in 9 ps and then to 100 K, and relaxed it. r²SCAN at 500 eV (PAW, Γ point, dipole correction) then relaxed it for up to 12 steps, towards 0.12 eV/Å. Atoms tagged 0 stayed where the potentials put them, and those tagged 2 moved as one body. The undoped stacks' and crystalline oxides' values were calculated beforehand in the DFT code, with the same PAW files. A threshold shift is the vacuum step of a blank, which is the same stack with a layer of HfO₂, less this stack's.", "check_against_measurements": "This method missed its check: for six elements, differences between mean shifts were 0.32 V off, where 0.25 was allowed and predicting no change gives 0.44. That supports a large change's direction, and not its size. The other quantities are unchecked. Measured with Ti alone, in other stacks: about +0.25 V for 1 nm of its oxide (Maeng et al., Applied Physics Letters 96, 082905, 2010). No measured shift was compared for Zr.", "limits": "There is no silicon channel, gate metal or fixed charge, and the layer was put at the interface by hand. The potentials have no explicit long-range electrostatics. PET-MAD's energies favour large dipoles more than r²SCAN's do, so it probably exaggerates differences between layers. The slab's free faces can set its gap. The melt's height is fixed by an assumed volume for each oxide, which the added thickness mostly repeats.", "note": "This is one small glass. Its step scatters from glass to glass by 0.6 to 1.2 V, depending on the layer, so only the mean of many is a prediction. A state's shares are as the DFT code divides it among the atoms, and another division would give other shares.", "zero_of_the_shifts": "The blank only adds HfO₂ to HfO₂, which should shift nothing, yet its vacuum step lies 0.26 ± 0.05 V from that of the stack with no layer, for an unknown cause. So the zero of these shifts is unsure by about that much, and those from the blank were mostly more negative than the measured ones. This layer's mean shift is negative from the blank and positive from the stack with no layer, so the calculation doesn't show which way it moves a threshold.", "threshold_shift_of_all_cells_V": {"mean": -0.047, "standard_error": 0.061, "cells": 127, "mean_from_the_stack_with_no_layer": 0.218}, "r2SCAN": {"vacuum_step_hafnia_less_silica_eV": -1.732, "slab_gap_eV": 3.222, "highest_filled_state_shares": {"O": 0.95, "Si": 0.0, "Hf": 0.03, "Zr": 0.01, "Ti": 0.0}, "lowest_empty_state_shares": {"O": 0.19, "Si": 0.01, "Hf": 0.0, "Zr": 0.03, "Ti": 0.78}, "threshold_shift_V": 0.139, "largest_force_left_eV_per_angstrom": 0.192, "dopants": {"Ti": {"effective_coordination_number": 3.75, "oxygen_bond_angstrom": 1.844, "share_of_its_oxygens_on_Si": 0.25, "share_of_its_oxygens_on_Hf": 0.38}, "Zr": {"effective_coordination_number": 4.54, "oxygen_bond_angstrom": 2.04, "share_of_its_oxygens_on_Si": 0.52, "share_of_its_oxygens_on_Hf": 0.14}}, "Si_O_Si_bridges": 42, "oxygens_on_one_Si": 12, "O_O_bonds": 0}, "structure_from_the_learned_potentials": {"cell_angstrom": [10.5, 10.5, 29.0], "elements": "O O O Si O Si O Si O O O Si Si O Si O Si O O Si O O O Si Si O O O Si Si O Si O Si O Si O Si O Si O O Si O Si O O O O Si O O O O O O O O O O Si O Si O Si O O O O O Si O O O O O Hf O Hf Hf Hf Hf O O O O Hf O O Hf O O Hf O O Hf O O Hf O O O Hf O O O O Hf O Hf Hf O O O Hf O Hf O Hf O Hf O O Hf O O O O O O O O O O Hf Hf O Hf O Hf O O Hf O O O Zr Zr O Ti O O O Zr O O O Zr O O O Zr Zr O Ti O O O", "tags": "000101100101110000010110110111000110101010011011010010101100001101010001111121112211212122222212221121112121221222111212111222212112112122122112111111111111111111111111", "positions_angstrom": [[5.747, 2.725, 7.558], [1.735, 3.892, 5.59], [0.318, 4.396, 7.736], [6.337, 3.055, 9.104], [6.294, 5.914, 7.418], [3.498, 1.608, 13.133], [2.006, 3.83, 9.838], [0.259, 4.372, 6.109], [9.318, 0.576, 5.328], [9.319, 5.123, 12.631], [5.131, 6.697, 5.323], [0.831, 8.159, 11.778], [0.902, 4.815, 9.154], [0.575, 3.171, 11.859], [8.843, 1.992, 5.988], [10.344, 5.91, 5.706], [7.461, 5.685, 8.521], [9.013, 8.357, 5.968], [1.593, 8.544, 7.692], [5.906, 5.518, 10.897], [6.5, 4.325, 5.368], [4.706, 9.326, 10.6], [1.61, 6.78, 12.117], [5.953, 2.95, 5.969], [3.779, 9.295, 11.991], [2.895, 4.326, 12.391], [3.918, 0.04, 8.555], [1.543, 6.234, 8.844], [1.499, 7.795, 9.092], [4.091, 8.962, 9.048], [9.634, 3.344, 5.498], [9.035, 6.769, 6.17], [1.346, 0.962, 8.361], [2.138, 3.34, 11.396], [4.221, 0.117, 12.941], [6.416, 5.857, 5.789], [2.122, 9.25, 12.031], [2.049, 9.017, 6.21], [6.968, 1.702, 9.787], [10.226, 0.905, 8.391], [6.935, 6.358, 9.879], [4.352, 7.884, 7.661], [3.193, 3.701, 6.318], [2.9, 8.163, 9.752], [5.957, 2.392, 14.79], [0.735, 9.336, 5.352], [4.438, 8.244, 13.094], [4.669, 2.487, 13.798], [9.304, 1.963, 7.557], [8.33, 1.583, 10.722], [8.743, 6.346, 7.743], [9.842, 10.011, 7.665], [0.542, 7.458, 15.423], [4.4, 3.028, 5.405], [0.424, 8.283, 10.178], [3.531, 5.275, 6.799], [5.555, 3.988, 10.241], [2.964, 1.945, 11.622], [7.236, 1.981, 5.653], [2.794, 10.474, 6.317], [9.833, 9.723, 6.064], [7.792, 6.409, 5.215], [9.802, 4.107, 11.476], [10.148, 4.978, 10.163], [3.943, 6.858, 6.425], [9.622, 1.017, 9.89], [7.516, 4.09, 8.838], [3.064, 6.069, 14.761], [2.828, 7.73, 5.612], [3.059, 2.506, 7.44], [2.815, 0.906, 7.67], [9.871, 8.067, 12.473], [0.42, 2.762, 18.156], [1.948, 0.215, 19.528], [3.775, 2.529, 18.19], [9.401, 0.221, 19.452], [0.436, 5.551, 23.355], [6.455, 0.763, 14.672], [9.027, 3.904, 18.229], [0.417, 1.52, 19.711], [2.187, 8.216, 22.25], [7.435, 5.552, 23.355], [7.583, 2.46, 18.094], [9.49, 2.053, 14.712], [7.437, 6.804, 21.771], [4.251, 10.196, 18.598], [9.185, 8.215, 22.253], [2.109, 3.728, 16.354], [7.434, 4.08, 21.967], [5.682, 2.964, 22.257], [0.435, 9.33, 21.967], [9.184, 4.404, 23.782], [7.437, 0.299, 23.361], [7.433, 1.553, 21.779], [9.136, 9.648, 16.489], [0.436, 0.298, 23.361], [5.69, 9.652, 23.782], [2.185, 4.402, 23.785], [2.27, 4.007, 18.39], [2.169, 2.697, 20.155], [7.438, 9.333, 21.964], [5.683, 5.269, 20.012], [7.371, 6.375, 19.635], [8.256, 6.19, 14.713], [5.68, 1.596, 23.733], [2.203, 5.394, 19.968], [2.184, 6.844, 23.723], [0.538, 6.672, 19.563], [5.685, 6.847, 23.725], [3.934, 5.552, 23.353], [5.629, 3.664, 18.131], [3.932, 4.078, 21.965], [9.183, 9.65, 23.785], [9.187, 1.594, 23.733], [2.354, 9.132, 18.318], [0.38, 8.307, 18.243], [5.625, 8.788, 18.011], [2.183, 1.592, 23.736], [8.892, 9.052, 18.392], [5.683, 4.406, 23.779], [3.771, 1.311, 19.677], [7.279, 8.893, 13.715], [4.057, 5.013, 18.102], [2.183, 2.961, 22.26], [0.435, 6.803, 21.77], [3.936, 6.804, 21.77], [2.188, 9.65, 23.78], [7.252, 4.956, 18.092], [9.188, 6.845, 23.727], [9.163, 2.701, 20.151], [2.214, 7.969, 20.095], [0.435, 1.552, 21.778], [5.668, 7.87, 19.998], [5.477, 8.988, 15.955], [9.183, 2.964, 22.259], [4.004, 6.403, 19.668], [3.932, 1.553, 21.778], [5.688, 8.216, 22.251], [9.118, 7.898, 20.124], [3.938, 0.299, 23.36], [3.94, 9.332, 21.967], [5.692, 2.302, 19.949], [7.574, 1.315, 19.667], [0.435, 4.078, 21.968], [3.847, 7.717, 18.032], [5.642, 2.953, 16.267], [3.349, 6.195, 12.777], [0.944, 2.536, 15.273], [6.707, 5.782, 12.295], [5.652, 9.457, 14.276], [8.577, 3.105, 11.216], [7.398, 7.67, 18.038], [8.226, 0.705, 12.079], [8.822, 4.264, 14.531], [1.119, 5.698, 17.777], [2.234, 1.605, 14.137], [7.027, 10.148, 18.711], [8.594, 0.378, 13.988], [0.552, 4.259, 14.387], [9.537, 4.27, 16.395], [9.339, 5.447, 19.522], [1.404, 5.663, 15.67], [8.197, 6.987, 12.998], [1.684, 10.001, 16.62], [0.269, 9.193, 15.746], [10.368, 10.054, 14.194], [4.488, 6.208, 11.099], [7.162, 3.249, 14.166]]}, "structure_after_r2SCAN": {"cell_angstrom": [10.5, 10.5, 29.0], "elements": "O O O Si O Si O Si O O O Si Si O Si O Si O O Si O O O Si Si O O O Si Si O Si O Si O Si O Si O Si O O Si O Si O O O O Si O O O O O O O O O O Si O Si O Si O O O O O Si O O O O O Hf O Hf Hf Hf Hf O O O O Hf O O Hf O O Hf O O Hf O O Hf O O O Hf O O O O Hf O Hf Hf O O O Hf O Hf O Hf O Hf O O Hf O O O O O O O O O O Hf Hf O Hf O Hf O O Hf O O O Zr Zr O Ti O O O Zr O O O Zr O O O Zr Zr O Ti O O O", "tags": "000101100101110000010110110111000110101010011011010010101100001101010001111121112211212122222212221121112121221222111212111222212112112122122112111111111111111111111111", "positions_angstrom": [[5.747, 2.725, 7.558], [1.735, 3.892, 5.59], [0.318, 4.396, 7.736], [6.34, 3.041, 9.085], [6.294, 5.914, 7.418], [3.539, 1.404, 12.84], [2.03, 3.843, 9.746], [0.259, 4.372, 6.109], [9.318, 0.576, 5.328], [9.374, 4.983, 12.584], [5.131, 6.697, 5.323], [0.819, 8.185, 11.847], [0.875, 4.813, 9.151], [0.586, 2.96, 11.672], [8.843, 1.992, 5.988], [10.344, 5.91, 5.706], [7.461, 5.685, 8.521], [9.013, 8.357, 5.968], [1.593, 8.544, 7.692], [5.879, 5.455, 10.89], [6.5, 4.325, 5.368], [4.796, 9.137, 10.508], [1.523, 6.768, 12.186], [5.953, 2.95, 5.969], [3.804, 9.116, 11.863], [2.789, 4.199, 12.319], [3.918, 0.04, 8.555], [1.447, 6.273, 8.909], [1.432, 7.838, 9.12], [4.086, 8.936, 8.998], [9.634, 3.344, 5.498], [9.035, 6.769, 6.17], [1.346, 0.962, 8.361], [2.147, 3.222, 11.247], [4.314, -0.053, 12.711], [6.416, 5.857, 5.789], [2.148, 9.214, 12.009], [2.049, 9.017, 6.21], [6.963, 1.665, 9.714], [10.226, 0.905, 8.391], [6.889, 6.33, 9.877], [4.352, 7.884, 7.661], [3.193, 3.701, 6.318], [2.85, 8.215, 9.743], [5.871, 2.038, 14.652], [0.735, 9.336, 5.352], [4.369, 8.07, 13.028], [4.65, 2.26, 13.601], [9.304, 1.963, 7.557], [8.287, 1.466, 10.665], [8.743, 6.346, 7.743], [9.842, 10.011, 7.665], [0.495, 6.767, 15.167], [4.4, 3.028, 5.405], [0.366, 8.289, 10.25], [3.531, 5.275, 6.799], [5.543, 3.936, 10.225], [3.064, 1.87, 11.343], [7.236, 1.981, 5.653], [2.794, 10.474, 6.317], [9.833, 9.723, 6.064], [7.792, 6.409, 5.215], [9.804, 3.931, 11.437], [10.095, 4.842, 10.137], [3.943, 6.858, 6.425], [9.639, 1.002, 9.879], [7.516, 4.09, 8.838], [3.08, 5.586, 14.725], [2.828, 7.73, 5.612], [3.059, 2.506, 7.44], [2.815, 0.906, 7.67], [9.912, 8.312, 12.702], [0.17, 1.882, 18.019], [1.722, -0.728, 19.365], [3.553, 1.594, 18.023], [9.195, -0.719, 19.214], [0.208, 4.518, 23.188], [6.495, 0.46, 14.427], [8.786, 2.967, 18.056], [0.192, 0.585, 19.539], [1.959, 7.182, 22.084], [7.207, 4.519, 23.188], [7.343, 1.52, 17.928], [9.222, 1.774, 14.082], [7.208, 5.771, 21.605], [4.062, 9.224, 18.532], [8.957, 7.182, 22.086], [1.84, 2.854, 16.136], [7.206, 3.047, 21.801], [5.454, 1.931, 22.09], [0.206, 8.297, 21.801], [8.956, 3.371, 23.616], [7.209, -0.734, 23.194], [7.205, 0.52, 21.613], [9.114, 8.693, 16.334], [0.207, -0.734, 23.195], [5.462, 8.619, 23.616], [1.957, 3.369, 23.618], [2.03, 3.045, 18.169], [1.94, 1.73, 19.984], [7.21, 8.3, 21.797], [5.434, 4.291, 19.821], [7.145, 5.459, 19.452], [8.177, 5.908, 14.686], [5.452, 0.563, 23.567], [1.964, 4.396, 19.788], [1.955, 5.811, 23.556], [0.328, 5.687, 19.402], [5.457, 5.814, 23.558], [3.706, 4.518, 23.186], [5.391, 2.791, 18.064], [3.704, 3.045, 21.798], [8.955, 8.618, 23.619], [8.959, 0.561, 23.567], [2.174, 8.158, 18.23], [0.201, 7.369, 18.198], [5.437, 7.89, 17.806], [1.954, 0.559, 23.569], [8.72, 8.086, 18.2], [5.454, 3.373, 23.612], [3.54, 0.372, 19.51], [7.251, 8.598, 13.604], [3.797, 4.095, 17.914], [1.955, 1.928, 22.093], [0.207, 5.77, 21.603], [3.707, 5.771, 21.603], [1.96, 8.616, 23.614], [7.032, 4.041, 17.962], [8.96, 5.812, 23.56], [8.926, 1.72, 19.994], [2.058, 6.952, 19.95], [0.207, 0.518, 21.611], [5.463, 6.889, 19.82], [5.406, 8.551, 15.8], [8.955, 1.931, 22.092], [3.763, 5.449, 19.48], [3.704, 0.52, 21.611], [5.46, 7.182, 22.084], [8.845, 6.923, 19.945], [3.709, -0.734, 23.194], [3.712, 8.298, 21.8], [5.465, 1.344, 19.813], [7.354, 0.358, 19.484], [0.207, 3.046, 21.801], [3.681, 6.786, 17.828], [5.405, 2.247, 16.163], [3.262, 6.036, 12.798], [0.72, 1.808, 14.829], [6.727, 5.652, 12.271], [5.625, 9.175, 14.177], [8.541, 2.936, 11.309], [7.177, 6.742, 17.824], [8.115, 0.374, 11.838], [8.715, 3.927, 14.437], [0.981, 4.866, 17.591], [2.203, 1.277, 13.715], [6.84, 9.187, 18.538], [8.6, -0.075, 13.679], [0.399, 3.773, 14.269], [9.264, 3.55, 16.282], [9.14, 4.484, 19.348], [1.414, 4.97, 15.55], [8.242, 6.729, 13.02], [1.629, 9.038, 16.532], [0.236, 8.525, 15.53], [10.487, 10.177, 14.552], [4.449, 6.104, 11.146], [6.949, 3.134, 14.235]]}, "run_times": ["melt and quench of 2 cells with the learned potential PET-MAD, 64 runs (168 atoms): 2,771 to 4,837 s each on 4 vCPUs (AMD EPYC, Intel Xeon).", "r²SCAN relaxation, 128 runs (168 atoms): 106 to 725 s each on 16 vCPUs (AMD EPYC, Intel Xeon).", "HSE06 single point, 4 runs (168 atoms): 511 to 561 s each on 16 vCPUs (AMD EPYC)."]}